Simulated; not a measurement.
{"formula": "BaZnBe2F8", "space_group": "C2/m", "property": "spin–orbit splittings at the band edges", "method": {"name": "r²SCAN with spin–orbit coupling", "program": "dft", "known_error": "In our tests on 11 semiconductors with no atom heavier than tellurium, r²SCAN's split-off energies were typically 5% under the measured ones (in Carrier and Wei, arXiv:cond-mat/0403409), while its gaps are usually too narrow, and its spin splittings have had only one test against measurement (Sakano et al., arXiv:1205.3005)."}, "notes": ["The bands, and so the gap, were made self-consistent with spin–orbit coupling, with no atom moved.", "The crystal has an inversion, which with time reversal keeps every level twofold, so no band's spins are split.", "Coordinates of k are in the reciprocal axes of the conventional cell.", "The remaining notes are on the crystal's structure and ground state.", "The gap of a halide in r²SCAN is typically 25 to 35% too narrow, by our tests."], "values": {"r²SCAN_gap_without_the_coupling_eV": 6.74, "r²SCAN_gap_with_the_coupling_eV": 6.74, "valence_top_at": "near k = (0.35, 0.55, −0.33)", "conduction_bottom_at": "Γ", "valence_spin_splitting_meV": 0, "valence_spin_splitting_coefficient_α_eV_Å": 0, "conduction_spin_splitting_meV": 0, "conduction_spin_splitting_coefficient_α_eV_Å": 0}, "structure": {"cell": {"a": 8.045, "b": 5.289, "c": 7.637, "beta": 95.6}, "sites": [["Ba", "2a", 0, 0, 0], ["Zn", "2c", 0, 0, 0.5], ["Be", "4i", 0.3761, 0, 0.7107], ["F", "4i", 0.2405, 0, 0.5588], ["F", "4i", 0.3153, 0, 0.8998], ["F", "8j", 0.0138, 0.2587, 0.2992]], "relaxed_in": "r²SCAN", "starting_structure": "a calculated one from the Alexandria database"}, "ground_state": {"method": "r²SCAN", "program": "dft", "energy_above_hull_meV_per_atom": 36, "magnetic_order": "none"}, "notes_on_the_results": {"notes": ["Without the coupling, neither edge is a threefold level that lies clear of the other bands, so no split-off energy is given."]}, "run_times": {"this_property": ["r²SCAN+SOC single point with band energies (12 atoms, 63 k-points, with a search for the band edges over many further k-points): 14 s on 16 vCPUs (Intel Xeon)."]}}